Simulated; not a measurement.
{"formula": "As2Te3", "space_group": "C2/m", "property": "a dopant's or impurity's charge states, levels and formation energy", "of": {"defect": "interstitial Li"}, "series": ["Guests between the atoms in As2Te3 (C2/m)", "Li between the atoms in different crystals"], "results": {"r²SCAN+rVV10": {"method": {"name": "r²SCAN+rVV10 supercell at one k-point, searched from several starting structures in PBEsol, corrected for its size, and set against HSE06's band edges, with the energies of the states that are stable or nearly so from a larger supercell of 100 atoms at four k-points", "program": "VASP 6.6.1 for the supercells and the alignment of the band edges, and our DFT code for the host's permittivities, gap in HSE06 and competing phases, with our own scripts for the search, the relaxations and the size correction", "known_error": "As it's run here, against 10 measured levels of interstitials (all in Si or Ge), this method was 0.08 eV off on average, or 7% of the gap (18% at worst), where guessing mid-gap is 27% off. Any that it didn't find in the gap (2) count as at its edge. That passed our mark. For impurities of all sorts it missed our pass mark in Ge, since it lacked over a fifth of the levels and it often mistook the change from one guest to another: 29 levels were 24% of the gap off on average, and mostly too high. The tests of the method as it's run here weren't blind: the calculation, and our rules for which values count, were refined after results on those cases had been seen, though nothing was fitted to them. Formation energies were checked only for 8 interstitial 3d metals in Si, and were 0.43 eV (16%) from measured ones on average, and mostly too low.", "formation_energies": "They are VASP's, all lowered by 0.01 eV, which is our DFT code's difference from it on single points at a charge of +1, each with its own elements. That is because VASP's PAW files here are lighter."}, "values": {"host_band_gap_in_HSE06_eV": 0.76, "stable_charges": [1, 0], "transition_levels": [{"charges": "+1/0", "rests_on": "a hydrogen-like model with r²SCAN's band mass", "above_valence_band_eV": 0.76, "below_conduction_band_eV": 0.0, "kind": "shallow donor"}], "formation_energy_with_fermi_level_at_valence_band_top_eV": {"+1": 0.15, "0": 0.92, "-1": 1.91}, "formation_energy_with_fermi_level_in_mid_gap_eV": 0.54, "growth_for_these_energies": {"favours_the_defect": "most", "chemical_potentials_from_elements_at_0_K_eV": {"Li": -1.76}, "in_equilibrium_with": ["elemental As", "solid Li₂Te from the Materials Project"]}}, "bader_charges": {"method": "Bader's partition of r²SCAN+rVV10's density in our DFT code, on VASP's structures and spins, in units of e. They are usually much smaller than formal charges.", "by_the_cell's_charge": {"+1": {"guest": 0.88, "nearest_neighbours": [{"element": "As", "count": 1, "mean_charge": -0.1, "in_the_perfect_crystal": 0.07}, {"element": "Te", "count": 5, "mean_charge": -0.21, "in_the_perfect_crystal": -0.09}]}}}, "second_code": {"method": "Our DFT code repeated the stable states in r²SCAN+rVV10 as single points on VASP's structures and spins, with its own PAW files and its own energies of the elements. It then searched each for a lower electronic state, with the spin free and the atoms held. The structures, the band edges, any change in a larger supercell and any hydrogen-like estimate are taken from the first calculation, so those aren't checked.", "formation_energy_from_the_elements_in_mid_gap": {"VASP_eV": -1.22, "dft_eV": -1.23, "difference_as_percent": -0.7}, "search_by_charge": {"+1": "It found no state more than 0.05 eV lower."}}}, "HSE06": {"method": {"name": "HSE06 supercell at one k-point, with the atoms relaxed from where r²SCAN+rVV10 left them after a search in PBEsol, and corrected for its size, with r²SCAN+rVV10's changes of energy in a larger supercell of 100 atoms at four k-points", "program": "Our DFT code, after the semilocal runs in VASP 6.6.1, with our own scripts for the search, the relaxations and the size correction", "known_error": "As it's run here, against 9 measured levels of interstitials (all in Si or Ge), this method was 0.13 eV off on average, or 12% of the gap (28% at worst), where guessing mid-gap is 26% off. Any that it didn't find in the gap (2) count as at its edge. That missed our pass mark, since it lacked over a fifth of the levels. It gave no value for 1 more. For impurities of all sorts it missed our pass mark in Ge, since it lacked over a fifth of the levels and it often mistook the change from one guest to another: 30 levels were 24% of the gap off on average, and mostly too high. The tests of the method as it's run here weren't blind: the calculation, and our rules for which values count, were refined after results on those cases had been seen, though nothing was fitted to them."}, "values": {"host_band_gap_eV": 0.73, "stable_charges": [1, 0], "transition_levels": [{"charges": "+1/0", "rests_on": "a hydrogen-like model with r²SCAN's band mass", "above_valence_band_eV": 0.73, "below_conduction_band_eV": 0.0, "kind": "shallow donor"}]}}, "DD-RSH-CAM": {"method": {"name": "DD-RSH-CAM supercell at one k-point, with the atoms relaxed from where r²SCAN+rVV10 left them after a search in PBEsol, and corrected for its size, with r²SCAN+rVV10's changes of energy in a larger supercell of 100 atoms at four k-points", "program": "Our DFT code, after the semilocal runs in VASP 6.6.1, with our own scripts for the search, the relaxations and the size correction", "known_error": "As it's run here, against 9 measured levels of interstitials (all in Si or Ge), this method was 0.23 eV off on average, or 20% of the gap (54% at worst), and mostly too high, where guessing mid-gap is 26% off. Any that it didn't find in the gap (2) count as at its edge. That missed our pass mark, since it lacked over a fifth of the levels. It gave no value for 1 more. For impurities of all sorts it missed our pass mark in Ge, since it lacked over a fifth of the levels and it often mistook the change from one guest to another: 30 levels were 23% of the gap off on average, and mostly too high. The tests of the method as it's run here weren't blind: the calculation, and our rules for which values count, were refined after results on those cases had been seen, though nothing was fitted to them."}, "values": {"host_band_gap_eV": 0.6, "stable_charges": [1, 0], "transition_levels": [{"charges": "+1/0", "rests_on": "a hydrogen-like model with r²SCAN's band mass", "above_valence_band_eV": 0.6, "below_conduction_band_eV": 0.0, "kind": "shallow donor"}]}}}, "formation_energy_from_the_elements_in_mid_gap": {"about": "The guest comes from its element at 0 K, and any atom that it replaces returns to its own, so no compound limits their chemical potentials. The Fermi level is in the middle of HSE06's gap, and each method has its own lowest charge there. The elements have r²SCAN's structures and magnetic orders in each method, but for weak moments and moves worth under 0.05 eV, and any change that r²SCAN found in a larger supercell is added in each. Unless it's noted otherwise, the r²SCAN and rev-vdW-DF2 values are VASP's, shifted by our DFT code's difference from it on single points in r²SCAN. The HSE06 value comes from the same code and supercells as its levels, with no dispersion forces. The rev-vdW-DF2 value comes from single points in VASP on r²SCAN's structures and spins, at each charge within 0.5 eV of the lowest in r²SCAN. HSE06's and rev-vdW-DF2's formation energies haven't been checked against measurements.", "r²SCAN+rVV10": {"program": "VASP, shifted towards our DFT code", "charge": 1, "energy_eV": -1.23}, "HSE06": {"program": "our DFT code", "charge": 1, "energy_eV": -1.22, "by_charge_with_fermi_level_at_valence_band_top_eV": {"+1": -1.58}}, "rev-vdW-DF2": {"program": "VASP, shifted towards our DFT code", "charge": 1, "energy_eV": -1.14}, "agreement": {"on_the_sign": "they agree", "spread_eV": 0.09, "spread_as_percent_of_the_mean_size": 8}}, "explaining_quantities": {"about": "These are for the first supercell, and the charges that came out stable, except those whose energy is only an estimate. Each functional relaxes from the last one's structure, and stops once it's predicted to gain under 8 meV more (16 in r²SCAN, after its first step), so distances may be a few hundredths of an Å off its own minimum, or still the last one's. One k-point can split bonds that should be equal, by as much as 6% for a soft centre in a narrow gap, and so a splitting of that size doesn't show a real distortion. A guest's move off its site may be false too. Orbitals are Kohn–Sham ones at the supercell's one k-point, which misses the band edges, and count from that functional's own valence-band top with no correction for the cell's charge, so they aren't transition levels. The nearest atoms needn't all be bonded.", "host_band_edges_on_r²SCAN+rVV10's_structure_with_the_mean_potentials_aligned": {"r²SCAN+rVV10": {"valence_band_top_eV": 0.0, "conduction_band_bottom_eV": 0.52}, "HSE06": {"valence_band_top_eV": -0.15, "conduction_band_bottom_eV": 0.61}}, "host_static_permittivity_in_r²SCAN_principal_values": [21.2, 119.8, 139.8], "r²SCAN+rVV10": {"moments_and_shares": "within VASP's atomic spheres", "by_charge": {"+1": {"nearest_atoms_Å": {"As": [3.27], "Te": [2.83, 2.83, 2.91, 2.93, 2.93]}, "largest_move_of_a_host_atom_Å": 0.16, "the_cell's_moment_μB": 0, "highest_filled_orbital": {"eV": -0.14, "percent_on_the_guest": 0}, "lowest_empty_orbital": {"eV": 0.58, "percent_on_the_guest": 0}}}}, "HSE06": {"moments_and_shares": "Hirshfeld's and Voronoi's, in our DFT code", "by_charge": {"+1": {"nearest_atoms_Å": {"As": [3.29, 3.3], "Te": [2.82, 2.82, 2.92, 2.95, 2.95]}, "largest_move_of_a_host_atom_Å": 0.16, "the_cell's_moment_μB": 0, "highest_filled_orbital": {"eV": -0.16, "percent_on_the_guest": 1}, "lowest_empty_orbital": {"eV": 0.85, "percent_on_the_guest": 1}}}}, "DD-RSH-CAM": {"moments_and_shares": "Hirshfeld's and Voronoi's, in our DFT code", "by_charge": {"+1": {"nearest_atoms_Å": {"As": [3.29, 3.3], "Te": [2.82, 2.82, 2.91, 2.95, 2.95]}, "largest_move_of_a_host_atom_Å": 0.16, "the_cell's_moment_μB": 0, "highest_filled_orbital": {"eV": -0.15, "percent_on_the_guest": 1}, "lowest_empty_orbital": {"eV": 0.73, "percent_on_the_guest": 1}}}}}, "structure": {"host": {"relaxed_in": "r²SCAN+rVV10", "relaxed_by": "our DFT code", "cell": {"a": 14.613, "b": 4.022, "c": 9.989, "beta": 94.73}, "sites": [["As", "4i", 0.1175, 0, 0.4386], ["As", "4i", 0.2951, 0, 0.8586], ["Te", "4i", 0.1283, 0, 0.9679], ["Te", "4i", 0.2785, 0, 0.3361], ["Te", "4i", 0.4653, 0, 0.7121]], "starting_structure": "a measured one from the Crystallography Open Database"}, "defect_in_r²SCAN+rVV10": {"supercell_vectors_Å": [[-0.856, 0.0, 9.952], [7.307, -10.054, 0.024], [7.307, 10.054, 0.024]], "the_16_nearest_atoms_from_the_guest_by_charge_Å": {"+1": [["As", -0.17, 0.0, 2.64], ["Te", -1.91, 2.08, 0.13], ["Te", -1.92, -2.08, 0.14], ["Te", -0.09, 0.0, -2.9], ["Te", 2.07, -1.99, -0.59], ["Te", 2.07, 1.99, -0.59], ["As", 3.14, 0.0, 0.92], ["As", -2.67, 0.0, -1.97], ["Te", -2.67, 0.0, 3.33], ["Te", 0.86, -2.03, 4.04], ["Te", 0.86, 2.03, 4.04], ["As", -0.12, -4.01, 2.5], ["As", -0.12, 4.01, 2.51], ["As", -4.41, 1.98, 0.87], ["As", -4.42, -1.98, 0.87], ["Te", -0.07, -4.02, -2.89]]}}}, "notes": {"on all the methods": ["Charges from +1 to −1 were calculated, in a supercell of 50 atoms whose images lie 10.0 Å apart. There, at one mean-value k-point, away from Γ, VASP relaxed 65 defect structures with PBEsol, and then, with r²SCAN+rVV10, the best at each charge that the defect held. A relaxation stops, often at its first step in the second functional, once it is predicted to gain under 4 meV more in the first or 8 meV in the second (16 after its first step), and that gain is counted. One that runs out of steps may have up to 50 meV left. The size correction (after Kumagai and Oba) uses a static permittivity of 21 to 140 by axis. Of the structures in PBEsol, 36 began from random places, at charges of +1, 0 and −1, and 17 of these came to no usable end. Where PBEsol left other forms near the best there, the lowest few were relaxed in r²SCAN+rVV10 too. Last, three in PBEsol began from the best structure of a nearby charge. That stage, with its finds carried to nearby charges, lowered the first supercell's own state by 0.05 eV at 0. Since the first supercell's size can decide between close structures, four more of them, at charges of +1 and −1, were relaxed in r²SCAN+rVV10 in a larger one too. No clearly lower state came of that.", "At a charge of −1 at least one starting structure didn't settle, or moved atoms too far out for this cell, and is left out.", "Only its likeliest places and some random ones were calculated, so a lower one may have been missed.", "A guest that takes a host atom's site, and leaves that atom between the others, can count as this defect too, but the search often misses such forms. The values aren't compared with those of the two as separate defects, which may cost less.", "Only the nearest neighbours are listed, so longer bonds may be left out.", "Every value leaves out spin–orbit coupling, which in r²SCAN+rVV10 narrows the host's gap by 0.14 eV (26%).", "The host was relaxed with its symmetry kept. On a coarser k-mesh that both codes took, VASP's gap with the supercell's PAW files differs from our DFT code's in HSE06 by −0.042 eV (−5.5%), and in DD-RSH-CAM by −0.019 eV (−3.1%). The conduction-band bottom is set by our DFT code's gap, so depths below it from VASP's cells would change by as much against VASP's own.", "DD-RSH-CAM's share of exact exchange comes from the electronic permittivity in r²SCAN, and wasn't made self-consistent. Fitted to the screening in the random-phase approximation on r²SCAN's bands, its inverse range is 1.20 Å⁻¹.", "The search can still miss a lower structure. In 91 settled defects of a random sample, twelve further random starting structures at each charge that they held lowered the least energy at some Fermi level by over 0.1 eV in 11, in r²SCAN's first supercell. The median of those falls was 0.4 eV (17% of the gap), and the largest 1.9 eV. Counting unstable charges too, 27 of 424 states fell by over 0.1 eV. This record's values include no such further random structures.", "At a charge of 0, the stage with random starts replaced the search's earlier state, for a gain of under 0.5 eV. That earlier state didn't go on to any larger supercell or hybrid, where it could be the lower. ", "To scale any error here, 0.1 eV is 13% of this crystal's gap in HSE06. The tests and other runs of ours that the methods' notes cite mostly used earlier builds of the programs."], "on r²SCAN+rVV10": ["Aligned by the mean electrostatic potential, HSE06's valence-band top lies 0.15 eV below r²SCAN+rVV10's, and its conduction-band bottom 0.09 eV above r²SCAN+rVV10's, whose gap is 0.52 eV with the supercell's settings. Unless it is said below, a deep level stays put while those edges move, so its depth changes by that edge's shift.", "With r²SCAN+rVV10, VASP also relaxed the states that are stable or nearly so in a larger supercell, of 100 atoms whose images lie 14.6 Å apart, and corrected them likewise. That changed their energies by +0.04 eV at +1, +0.16 eV at 0 and +0.42 eV at −1. In that cell they and the perfect crystal were last relaxed with four k-points in place of one, which by itself changed their energies by up to 0.01 eV, except that a state with a trapped or a widely spread carrier kept one, and takes that change from a state without it. The results include those changes, while the structures are the first cell's. Any other charge takes the change of the nearest one that was repeated. Counting from the valence-band top, the first cell alone gave (+1/−1) at 0.69 eV.", "The level (+1/0) is shallow: no deeper state of its electron was found by a search that began in PBEsol, and a hydrogen-like model with a calculated band mass of 0.18 free-electron masses binds it by under 0.01 eV. No negative state was found to be stable in the gap (though the crossing (+1/−1) lies only 0.12 eV inside the conduction band).", "At a charge of −1 it or the atoms near it can rearrange, but the best such structure that was found misses being stable by 0.24 eV where it comes nearest: it has 2 As at 2.54 to 2.87 Å and 2 Te at 2.68 Å, and one As atom has moved 1.2 Å away from it.", "From its element at 0 K, whatever else that would form, it costs 1.76 eV less.", "The chemical potentials rest on energies at 0 K in r²SCAN+rVV10, by our DFT code, of the elements, the host and any competing phases, each relaxed within its symmetry and searched for lower magnetic states in small cells. Those phases were picked from lists of known and predicted crystals by earlier calculations and learned potentials' estimates, so one may have been missed. Unmeasured cells that seem to be only the host with a little of the guest weren't counted."], "on HSE06": ["Our DFT code then relaxed the perfect cell and four of the defect's structures in HSE06, on the same lattice but without dispersion forces. The perfect cell's atoms moved by up to 0.03 Å, which gained 0.08 eV, and the defect's structures were given the same moves beforehand. The valence-band top and the gap of 0.73 eV are HSE06's by our DFT code for the crystal's own cell, whose atoms were relaxed likewise, but on a k-mesh and with its symmetry kept. That narrowed the gap by 0.03 eV.", "At each structure's end our DFT code searched for a lower electronic state, with the net spin free. The atoms were held in that search, so it can miss a state that is lower only once they have moved. For the states that count it found none more than 0.03 eV lower.", "With r²SCAN+rVV10, VASP also relaxed the states that are stable or nearly so in a larger supercell, of 100 atoms whose images lie 14.6 Å apart, and corrected them likewise. That changed their energies by +0.04 eV at +1, +0.16 eV at 0 and +0.42 eV at −1. In that cell they and the perfect crystal were last relaxed with four k-points in place of one, which by itself changed their energies by up to 0.01 eV, except that a state with a trapped or a widely spread carrier kept one, and takes that change from a state without it. HSE06 wasn't run in that cell, and its energies at those charges are given the same changes. Any other charge takes the change of the nearest one that was repeated.", "As the Fermi level rises through the gap, the defect's charge goes from +1 to 0. (+1/0) is shallow: no deeper state of its electron was found, and a hydrogen-like model with a calculated band mass of 0.18 free-electron masses binds it by under 0.01 eV. No negative state was found to be stable in the gap (though the crossing (+1/−1) lies only 0.10 eV inside the conduction band).", "Counting from the valence-band top, the study from r²SCAN+rVV10's energies, in HSE06's gap of 0.76 eV on r²SCAN's structure, has (+1/0) shallow, under 0.01 eV from the conduction-band bottom by a hydrogen-like model.", "At a charge of −1 it can rearrange, but the best such structure that was found misses being stable by 0.20 eV where it comes nearest: it has 2 As at 2.55 to 2.87 Å and 2 Te at 2.68 Å, and one As atom has moved 1.1 Å away from it.", "The defect's own relaxation in HSE06 gained 0.01 eV at +1, 0.03 eV at 0 and 0.04 eV at −1.", "These further numbers aren't settled. Another state at a charge of 0 isn't counted, since some of the charge is in a band. If it is counted, then by HSE06's own states, at +1, 0 and −1, (+1/0) lies 0.09 eV inside the conduction band. The energy of so spread an electron depends on the cell. At its one k-point, the perfect crystal's lowest empty level lies 0.14 eV above the conduction-band bottom, and the electron gains up to 0.09 eV by exchange with itself.", "A shallow level's depth isn't the hybrid's own, since the model takes the mass and permittivity that the study in r²SCAN used."], "on DD-RSH-CAM": ["Our DFT code then relaxed the perfect cell and four of the defect's structures in DD-RSH-CAM, on the same lattice but without dispersion forces. The perfect cell's atoms moved by up to 0.02 Å, which gained 0.01 eV, and the defect's structures were given the same moves beforehand. The valence-band top and the gap of 0.60 eV are DD-RSH-CAM's by our DFT code for the crystal's own cell, whose atoms were relaxed likewise, but on a k-mesh and with its symmetry kept. That hardly changed the gap. DD-RSH-CAM's share of exact exchange falls from 100% at short range to 3% at long range, which is the inverse of the crystal's electronic permittivity, and is half way between at 0.4 Å.", "At each structure's end our DFT code searched for a lower electronic state, with the net spin free. The atoms were held in that search, so it can miss a state that is lower only once they have moved. For the states that count it found none more than 0.03 eV lower.", "With r²SCAN+rVV10, VASP also relaxed the states that are stable or nearly so in a larger supercell, of 100 atoms whose images lie 14.6 Å apart, and corrected them likewise. That changed their energies by +0.04 eV at +1, +0.16 eV at 0 and +0.42 eV at −1. In that cell they and the perfect crystal were last relaxed with four k-points in place of one, which by itself changed their energies by up to 0.01 eV, except that a state with a trapped or a widely spread carrier kept one, and takes that change from a state without it. DD-RSH-CAM wasn't run in that cell, and its energies at those charges are given the same changes. Any other charge takes the change of the nearest one that was repeated.", "As the Fermi level rises through the gap, the defect's charge goes from +1 to 0. (+1/0) is shallow: no deeper state of its electron was found, and a hydrogen-like model with a calculated band mass of 0.18 free-electron masses binds it by under 0.01 eV. No negative state was found to be stable in the gap (though the crossing (+1/−1) lies only 0.15 eV inside the conduction band).", "Counting from the valence-band top, the study from r²SCAN+rVV10's energies, in HSE06's gap of 0.8 eV, has (+1/0) shallow, under 0.01 eV from the conduction-band bottom by a hydrogen-like model.", "At a charge of −1 it can rearrange, but the best such structure that was found misses being stable by 0.30 eV where it comes nearest: it has 2 As at 2.54 to 2.86 Å and 2 Te at 2.68 Å, and one As atom has moved 1.2 Å away from it.", "The defect's own relaxation in DD-RSH-CAM gained 0.01 eV at +1, 0.01 eV at 0 and 0.02 eV at −1.", "These further numbers aren't settled. Another state at a charge of 0 isn't counted, since some of the charge is in a band. If it is counted, then by DD-RSH-CAM's own states, at +1, 0 and −1, (+1/0) lies 0.11 eV inside the conduction band. The energy of so spread an electron depends on the cell. At its one k-point, the perfect crystal's lowest empty level lies 0.12 eV above the conduction-band bottom, and the electron gains up to 0.06 eV by exchange with itself.", "A shallow level's depth isn't the hybrid's own, since the model takes the mass and permittivity that the study in r²SCAN used."]}, "run_times": ["HSE06 single point, with a search for lower states, in our DFT code (50 atoms): 16 s on one H200.", "HSE06 relaxation, with a search for lower states, in our DFT code, 5 runs (50 to 51 atoms): 16 to 27 s each on one H200.", "HSE06 band edges of the host in our DFT code (10 atoms): 23 s on 16 vCPUs (AMD EPYC).", "HSE06 relaxation of the host's own cell in our DFT code (10 atoms): 131 s on 8 vCPUs (Intel Xeon).", "HSE06 band edges of the host in our DFT code (10 atoms): 117 s on 8 vCPUs (Intel Xeon).", "DD-RSH-CAM single point, with a search for lower states, in our DFT code (50 atoms): 25 s on one H200.", "DD-RSH-CAM relaxation, with a search for lower states, in our DFT code, 4 runs (50 to 51 atoms): 12 to 32 s each on one H200.", "DD-RSH-CAM band edges of the host in our DFT code (10 atoms): 25 s on 16 vCPUs (AMD EPYC).", "DD-RSH-CAM relaxation of the host's own cell in our DFT code (10 atoms): 118 s on 8 vCPUs (Intel Xeon).", "DD-RSH-CAM band edges of the host in our DFT code (10 atoms): 53 s on 8 vCPUs (AMD EPYC).", "DD-RSH-CAM relaxation, with a search for lower states, in our DFT code (51 atoms): 22 s on one H100.", "HSE06 single point of a reference in our DFT code (1 atoms): 7 s on 8 vCPUs (AMD EPYC).", "r²SCAN+rVV10 single point, with a search for lower states, in our DFT code, 2 runs (50 to 51 atoms): 35 to 36 s each on 8 vCPUs (AMD EPYC).", "r²SCAN+rVV10 single point of a reference in our DFT code (1 atoms): 3 s on 8 vCPUs (AMD EPYC)."]}